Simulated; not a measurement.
{"formula": "MnNi5Sb", "space_group": "P4/mmm", "property": "electric field gradients and quadrupole couplings", "method": {"name": "r²SCAN", "program": "our DFT code", "known_error": "In our tests on 74 crystals, none a known magnet or with a U, 83 quadrupole couplings lay typically 10% from the measured ones, but small ones can be far off, and in four salts with nearly degenerate d orbitals Fe's Mössbauer splittings were mostly 1.6 to 3 times too large."}, "notes": ["The gradients are for atoms at rest. Vzz is the tensor's principal value of largest size. A coupling is the size of eQVzz/h, for the isotope's tabulated quadrupole moment Q (Stone, IAEA, INDC(NDS)-0833, 2021). A site's number counts its element's sites in the structure's order.", "Spin–orbit coupling is left out, which can move the gradients at and beside Sb. In our tests it moved some heavy elements' by next to nothing, and Bi's in Bi₂Se₃ by over half.", "The gradients are those of the magnetic state, whose order, uneven filling of the orbitals or slight distortion can give a site a gradient or an asymmetry that the structure's symmetry forbids. Where it makes a site's atoms differ, the largest is given. An NQR line leaves out the hyperfine field of that order, which would split it.", "The remaining notes are on the crystal's structure and ground state.", "r²SCAN can give a metal moments that are too large, or that the real one lacks, and can choose the wrong order."], "caution": "Some of these results are doubtful; see the notes after them.", "values": {"sites": {"Mn": {"Vzz_1e21_V_per_m2": -0.86, "asymmetry": 0.0, "isotope": "55Mn", "quadrupole_coupling_size_MHz": 6.88, "highest_NQR_line_MHz": 2.07}, "Ni1": {"Vzz_1e21_V_per_m2": 1.39, "asymmetry": 0.0, "isotope": "61Ni", "quadrupole_coupling_size_MHz": 5.46, "highest_NQR_line_MHz": 2.73}, "Ni2": {"Vzz_1e21_V_per_m2": -2.56, "asymmetry": 0.01, "isotope": "61Ni", "quadrupole_coupling_size_MHz": 10.0, "highest_NQR_line_MHz": 5.01}, "Sb": {"Vzz_1e21_V_per_m2": -9.07, "asymmetry": 0.0, "Vzz_axis": "along c", "isotope": "121Sb", "quadrupole_coupling_size_MHz": 119, "highest_NQR_line_MHz": 35.7}}}, "structure": {"cell": {"a": 3.565, "c": 7.191}, "sites": [["Mn", "1a", 0, 0, 0], ["Ni", "1c", 0.5, 0.5, 0], ["Ni", "4i", 0, 0.5, 0.2443], ["Sb", "1d", 0.5, 0.5, 0.5]], "relaxed_in": "r²SCAN", "starting_structure": "a calculated one from the Alexandria database"}, "ground_state": {"method": "r²SCAN", "program": "our DFT code", "energy_above_hull_meV_per_atom": 98, "magnetic_order": "ferromagnetic"}, "notes_on_the_results": {"notes": ["By Löwdin's projections, Sb's p orbital along the axis of Vzz holds 1.26 electrons, and the two across it 1.19 each on average. These counts move charge from anions to cations, so they compare only between sites with like neighbours, and to about 0.03 electron. In our tests an imbalance of under 0.2 electron followed the gradient poorly.", "The gradient at Ni1 and Ni2 is less sure than the known error says. In our repeats of gradients over 0.3 × 10²¹ V/m² that passed our other checks, our DFT code's and VASP's sizes differed by over a quarter at 17 of 48 sites of Ni and 12 of 44 of Ir, against 4% of all others.", "At Mn, Ni1 and Ni2, a coarser mesh of k-points may change the gradient by up to a quarter, or by 0.04 × 10²¹ V/m² where it is small."]}, "run_times": {"this_property": ["Our DFT code, r²SCAN single point with electric field gradients, 2 runs (7 atoms, spin-polarised): 47 s (1,944 k-points) and 66 s (4,096 k-points) on 16 vCPUs (AMD EPYC).", "Our DFT code, r²SCAN single point (7 atoms, 968 k-points, spin-polarised): 90 s on 4 vCPUs (AMD EPYC).", "Together these used 36 vCPU-minutes."]}}